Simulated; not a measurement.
{"formula": "TlFeCl5", "space_group": "P-1", "property": "refractive index and optical absorption", "method": {"name": "r²SCAN+U+rVV10 by independent particles, moved to HSE06's gap, without excitons, local fields, phonons or spin–orbit coupling", "program": "dft", "known_error": "We have no test on magnets, and in our tests on 54 other crystals with direct gaps over 1.2 eV, it missed the refractive index measured below the gap by 3% on average."}, "notes": ["In a magnet one shift for all transitions is crude, and those within an ion's own shell, which colour many such crystals, are missing. If p, d or f levels of Tl form a band edge, spin–orbit coupling mixes them, which can brighten a weak or forbidden transition, though not one that parity forbids, and can shrink the spread between polarisations.", "The onsets share the error of HSE06's gap. In our tests on 44 magnetic insulators of 3d metals, HSE06 missed the measured gap, mostly an edge of absorption, by 0.7 eV on average, and was usually too wide.", "The remaining notes are on the crystal's structure and ground state.", "In our tests on five chlorides and bromides, the gap in r²SCAN with a U was up to 1.5 eV too narrow.", "r²SCAN+U+rVV10 can choose the wrong magnetic order, or give one to a crystal that really has none."], "caution": "The crystal's structure or ground state is in some doubt; see the notes after the results.", "values": {"refractive_index_at_long_wavelengths": 1.92, "electronic_permittivity": 3.69, "refractive_index_at_589_nm": 2.03, "refractive_index_at_589_nm_by_polarisation": {"at 34° from a": 1.93, "at 47° from b": 2.0, "another way at 47° from b": 2.16}, "birefringence_at_long_wavelengths": 0.172, "birefringence_at_589_nm": 0.234, "abbe_number": 8.9, "onset_of_direct_absorption_at_1_per_μm_eV": 2.94, "onset_above_band_gap_eV": 0.18, "onset_of_direct_absorption_at_10_per_μm_eV": 3.04, "direct_absorption_at_589_nm_per_μm": 0, "efficiency_of_an_ideal_solar_cell_0.5_μm_thick_by_direct_absorption_percent": 4.9}, "structure": {"cell": {"a": 6.854, "b": 7.319, "c": 9.01, "alpha": 97.57, "beta": 104.03, "gamma": 106.06}, "sites": [["Tl", "1a", 0, 0, 0], ["Tl", "1g", 0, 0.5, 0.5], ["Fe", "2i", 0.5026, 0.1812, 0.7704], ["Cl", "2i", 0.0925, 0.2049, 0.2492], ["Cl", "2i", 0.1397, 0.7233, 0.1546], ["Cl", "2i", 0.382, 0.8856, 0.6303], ["Cl", "2i", 0.4063, 0.2111, 0.9908], ["Cl", "2i", 0.4074, 0.3898, 0.6419]], "relaxed_in": "r²SCAN+U+rVV10 (U = 2.5 eV on Fe)", "starting_structure": "a calculated one from the Alexandria database"}, "ground_state": {"method": "r²SCAN+U+rVV10", "program": "dft", "energy_above_hull_meV_per_atom": 59, "magnetic_order": "antiferromagnetic"}, "notes_on_the_results": {"notes": ["Every transition is moved up by 0.72 eV, which makes the least direct gap 2.94 eV, as in HSE06. The band gap in HSE06 is 2.77 eV, and without phonons nothing is absorbed between the two.", "The transition across r²SCAN+U+rVV10's least direct gap is forbidden or nearly so: its Kane energy 2|p|²/m is under 0.01 eV. The first transition at that point whose mean Kane energy is 1 eV or more lies 2.61 eV higher.", "Some polarisation reaches 1 per μm at 2.94 eV, and at 3.20 eV all of them do, a spread of 0.26 eV. The first polarisation lies at 39° from b and the last at 39° from a, 90° apart.", "Up to 10 eV, the mean ε₂, smoothed by 0.1 eV, has peaks of 3.4 at 3.9 eV, 2.3 at 6.3 eV, 2.7 at 7.0 eV and 2.3 at 8.5 eV.", "Sunlight (AM1.5G) offers 3.4 mA/cm² above the band gap of 2.77 eV, of which a film 500 nm thick on a mirror, with no reflection at its front, absorbs 2.2 by direct transitions. With only the radiative loss of a perfect absorber with that gap, a film's efficiency would be 4.9%.", "The remaining notes are on the crystal's structure and ground state.", "The crystal's relaxation moved far from the starting structure."]}, "run_times": {"this_property": ["HSE06 single point with band energies (28 atoms, 12 k-points, bands at 7 k-points, spin-polarised): 80 s on 32 vCPUs (AMD EPYC).", "r²SCAN+U+rVV10 single point with independent-particle optics (28 atoms, 60 k-points, 30-point k-mesh for the optics, 292 bands, k·p interpolation between the k-points, spin-polarised): 91 s on 16 vCPUs (AMD EPYC).", "r²SCAN+U+rVV10 single point with independent-particle optics (28 atoms, 60 k-points, 1 k-point for the optics, 72 empty bands, spin-polarised): 95 s on 16 vCPUs (AMD EPYC).", "Together these used 92 vCPU-minutes."]}}